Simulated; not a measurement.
{"formula": "GdIn3", "space_group": "Pm-3m", "property": "relaxed structure and ground state", "method": {"name": "PBE", "program": "dft", "in_general": "The crystal is relaxed with density functional theory in a plane-wave PAW code, using PBE, a GGA functional, with spin. DFT starts from a learned potential's guess (PET-MAD or PET-OMat) where that lies near the starting structure, and from the starting structure too where the guess goes far. A few collinear magnetic orders are tried wherever a moment survives, and the relaxation keeps the starting symmetry unless such an order lowers it. All this is at 0 K, for perfectly ordered crystals, without zero-point energy, spin–orbit coupling, a Hubbard U or long-range dispersion forces."}, "values": {"volume_Å3_per_atom": 25.55, "density_g_per_cm3": 8.15, "formation_energy_eV_per_atom": -0.441, "band_gap_eV": 0.0, "magnetic_order": "antiferromagnetic", "net_spin_moment_μB_per_formula_unit": 0.0, "largest_atomic_spin_moment_μB": 7.04}, "structure": {"cell": {"a": 4.675}, "sites": [["Gd", "1a", 0, 0, 0], ["In", "3c", 0, 0.5, 0.5]], "relaxed_in": "PBE", "starting_structure": "a calculated one from the Materials Project", "before_relaxation": {"space_group": "Pm-3m", "cell": {"a": 4.639}, "sites": [["Gd", "1a", 0, 0, 0], ["In", "3c", 0, 0.5, 0.5]]}}, "notes_on_the_results": {"notes": ["Relaxed GdIn₃: space group Pm-3m, 4 atoms in the primitive cell, 25.55 Å³ per atom, 8.15 g/cm³", "Neighbours: Gd has 12 In at 3.31 Å [cuboctahedron]. In has 4 Gd at 3.31 Å and 8 In at 3.31 Å [cuboctahedron].", "Formation energy: −0.441 eV per atom, from hcp Gd (space group P6_3/mmc, antiferromagnetic in PBE, unlike the real metal) and tetragonal In (space group I4/mmm).", "Magnetism: antiferromagnetic, with no net moment. Spins are opposed in 2/3 of the Gd–Gd pairs at 4.68 Å and in 2/3 at 6.61 Å. The spins form alternating (110) layers, 3.3 Å apart. The moments within atomic spheres, whose radii are about 0.4 of each atom's shortest bond and so grow with it, are Gd ±7.04 μB.", "This is the lowest state found from four collinear starts. On the structure relaxed from parallel spins, rougher runs with fewer k-points give the states these energies in meV per Gd, by the share of Gd–Gd pairs that are opposed: this order (2/3 at 4.68 Å), −16.0; 1/3 at 4.68 Å, −14.7; parallel, 0; all at 4.68 Å, +5.1. With the full k-points, and relaxed only where that promised a gain, this state lies 14.7 meV per Gd below parallel spins. Relaxing this order promised next to no gain, so its structure is the one to which the parallel start relaxed.", "Band gap (PBE): none, so it is a metal. The density of states at the Fermi level, averaged over about 0.1 eV, is 0.61 per eV per atom."]}, "run_times": {"this_calculation": ["PBE single point, 6 runs (spin-polarised): from 3 s (4 atoms, 5×5×5 k-mesh) to 7 s (8 atoms, 250 k-points, light settings) on 4 vCPUs (AMD EPYC), summing to 30 s.", "PBE single point (8 atoms, 1,000 k-points, spin-polarised): 26 s on 16 vCPUs (Intel Xeon).", "PBE relaxation, 2 runs (4 atoms, spin-polarised, 4 steps): 6 s (500 k-points) and 13 s (2,000 k-points) on 4 vCPUs (AMD EPYC).", "PBE single point with band energies (8 atoms, 1,000 k-points, bands at 128 k-points, spin-polarised): 17 s on 16 vCPUs (Intel Xeon).", "Together these used 15 vCPU-minutes."]}}